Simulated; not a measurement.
{"formula": "CdZnTeSe", "space_group": "Cc", "property": "infrared spectrum", "method": {"name": "r²SCAN+rVV10, from the harmonic vibrations at Γ and the Born charges, with the response to a field in r²SCAN", "program": "dft", "known_error": "In our tests of r²SCAN on 200 measured infrared and Raman lines of 41 crystals, half of the frequencies were within 1.6% and nine in ten within 7%, soft ones worst, but no intensity was compared with a measurement."}, "notes": ["By symmetry, the optical modes are 10A′ + 11A″, seen in both Raman and infrared spectra.", "Only a few kinds of bond are examined in naming a mode's motion, so it may also stretch others.", "The lines are at their harmonic, transverse frequencies. Stability away from Γ wasn't calculated. Intensities are areas, averaged over directions and for a mole of the formula as it's written. A relative one has the largest as 100. Brackets give the direction of the field that is absorbed. Only the main shares of the kinetic energy are given.", "The values leave out spin–orbit coupling.", "The remaining notes are on the crystal's structure and ground state.", "The gap in r²SCAN+rVV10 is typically 20 to 30% too narrow, by our tests.", "With spin–orbit coupling a gap in r²SCAN+rVV10 is usually too narrow, so it needn't be nearer the real one than the gap without."], "structure": {"cell": {"a": 8.637, "b": 8.634, "c": 7.363, "beta": 125.16}, "sites": [["Cd", "4a", 0, 0.1352, 0], ["Zn", "4a", 0.023, 0.3875, 0.4997], ["Te", "4a", 0.1517, 0.1377, 0.7501], ["Se", "4a", 0.1255, 0.3885, 0.2497]], "relaxed_in": "r²SCAN+rVV10", "starting_structure": "a calculated one from the Open Quantum Materials Database"}, "values": {"infrared_active_lines": 21, "strongest_line_cm-1": 175, "its_intensity_km_per_mol": 142, "total_intensity_km_per_mol": 619, "highest_polar_longitudinal_frequency_cm-1": 229, "lines": [{"frequency_cm-1": 45, "symmetry": "A′ (⊥ b)", "relative_intensity": 0, "raman_active": true, "kinetic_energy": "Cd 51%, Te 26%"}, {"frequency_cm-1": 45, "symmetry": "A″ (∥ b)", "relative_intensity": 0, "raman_active": true, "kinetic_energy": "Cd 51%, Te 28%"}, {"frequency_cm-1": 58, "symmetry": "A″ (∥ b)", "relative_intensity": 0, "raman_active": true, "kinetic_energy": "Cd 54%, Zn 18%, Se 15%"}, {"frequency_cm-1": 59, "symmetry": "A′ (⊥ b)", "relative_intensity": 0, "raman_active": true, "kinetic_energy": "Cd 40%, Zn 28%, Te 17%"}, {"frequency_cm-1": 71, "symmetry": "A″ (∥ b)", "relative_intensity": 0, "raman_active": true, "kinetic_energy": "Zn 38%, Te 31%, Cd 19%"}, {"frequency_cm-1": 71, "symmetry": "A′ (⊥ b)", "relative_intensity": 0, "raman_active": true, "kinetic_energy": "Zn 42%, Se 21%, Te 19%"}, {"frequency_cm-1": 140, "symmetry": "A′ (⊥ b)", "relative_intensity": 18, "raman_active": true, "kinetic_energy": "Cd 50%, Te 39%"}, {"frequency_cm-1": 140, "symmetry": "A″ (∥ b)", "relative_intensity": 20, "raman_active": true, "kinetic_energy": "Cd 49%, Te 32%, Zn 15%"}, {"frequency_cm-1": 144, "symmetry": "A″ (∥ b)", "relative_intensity": 0, "raman_active": true, "kinetic_energy": "Te 55%, Cd 25%"}, {"frequency_cm-1": 149, "symmetry": "A′ (⊥ b)", "relative_intensity": 37, "raman_active": true, "kinetic_energy": "Te 56%, Cd 33%"}, {"frequency_cm-1": 151, "symmetry": "A′ (⊥ b)", "relative_intensity": 7, "raman_active": true, "kinetic_energy": "Zn 30%, Se 30%, Te 25%"}, {"frequency_cm-1": 157, "symmetry": "A″ (∥ b)", "relative_intensity": 0, "raman_active": true, "kinetic_energy": "Te 60%, Se 25%"}, {"frequency_cm-1": 161, "symmetry": "A″ (∥ b)", "relative_intensity": 0, "raman_active": true, "kinetic_energy": "Cd 42%, Zn 36%"}, {"frequency_cm-1": 173, "symmetry": "A″ (∥ b)", "relative_intensity": 72, "raman_active": true, "kinetic_energy": "Zn 47%, Se 28%, Te 16%"}, {"frequency_cm-1": 174, "symmetry": "A″ (∥ b)", "relative_intensity": 0, "raman_active": true, "kinetic_energy": "Se 46%, Zn 23%, Te 15%"}, {"frequency_cm-1": 175, "symmetry": "A′ (⊥ b)", "relative_intensity": 100, "raman_active": true, "kinetic_energy": "Zn 43%, Te 25%, Se 20%"}, {"frequency_cm-1": 183, "symmetry": "A′ (⊥ b)", "relative_intensity": 9, "raman_active": true, "kinetic_energy": "Se 48%, Te 19%, Cd 18%"}, {"frequency_cm-1": 185, "symmetry": "A′ (⊥ b)", "relative_intensity": 56, "raman_active": true, "kinetic_energy": "Se 48%, Zn 43%", "motion": "stretches Zn–Se"}, {"frequency_cm-1": 196, "symmetry": "A″ (∥ b)", "relative_intensity": 29, "raman_active": true, "kinetic_energy": "Se 61%, Zn 34%", "motion": "stretches Zn–Se"}, {"frequency_cm-1": 204, "symmetry": "A″ (∥ b)", "relative_intensity": 22, "raman_active": true, "kinetic_energy": "Se 53%, Zn 42%", "motion": "stretches Zn–Se"}, {"frequency_cm-1": 211, "symmetry": "A′ (⊥ b)", "relative_intensity": 61, "raman_active": true, "kinetic_energy": "Se 57%, Zn 41%", "motion": "stretches Zn–Se"}]}, "ground_state": {"method": "r²SCAN+rVV10", "program": "dft", "energy_above_hull_meV_per_atom": 35, "magnetic_order": "none"}, "notes_on_the_results": {"notes": ["The Born charges, as means over directions and each element's atoms, are 2.22 for Cd, 2.09 for Zn, −1.94 for Te and −2.37 for Se."]}, "run_times": {"this_property": ["r²SCAN+rVV10 finite-difference Γ-point phonons with their ground state (8 atoms, 5×5×5 k-mesh): 2.2 min on 16 vCPUs (AMD EPYC).", "r²SCAN DFPT permittivity and Born charges with their ground state (8 atoms, 5×5×5 k-mesh, 384-point k-mesh for the density and further k-points of its own for the field's response): 1.8 min on 16 vCPUs (AMD EPYC).", "Together these used 64 vCPU-minutes."]}}